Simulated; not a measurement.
{"formula": "Ta2Ni3S8", "space_group": "Pbam", "property": "point defect", "of": {"defect": "W on Ta's site"}, "method": {"name": "r²SCAN supercell at one k-point, searched from several starting structures in PBEsol, corrected for its size, and set against HSE06's band edges", "program": "VASP 6.6.1, with our DFT code for the band edges and the permittivity, and pydefect 0.10.1 for the correction"}, "notes": ["Charges from +1 to −1 were calculated, in a supercell of 78 atoms whose images lie 10.0 Å apart. There, at one mean-value k-point, away from Γ, VASP relaxed ten defect structures with PBEsol, and then, with r²SCAN, the best at each charge that the defect held. A relaxation stops, often at its first step in the second functional, once it is predicted to gain under 4 meV more in the first or 8 meV in the second, and that gain is counted. One that runs out of steps may have up to 50 meV left. The size correction (after Kumagai and Oba) uses a static permittivity of 12.1 to 17.7 by axis.", "Spin–orbit coupling is left out, though it is strong in the 5d shell of W, so any level or spin that involves that shell is less sure."], "caution": "Some of these results are doubtful; see the notes after them.", "structure": {"cell": {"a": 10.36, "b": 14.264, "c": 3.327}, "sites": [["Ni", "2a", 0, 0, 0], ["Ni", "4g", 0.1484, 0.2681, 0], ["Ta", "4h", 0.1888, 0.8742, 0.5], ["S", "4g", 0.015, 0.8455, 0], ["S", "4g", 0.2122, -0.0002, 0], ["S", "4h", 0.0788, 0.3604, 0.5], ["S", "4h", 0.2321, 0.7086, 0.5]], "relaxed_in": "r²SCAN", "starting_structure": "a measured one from the Crystallography Open Database"}, "values": {"host_band_gap_eV": 1.09, "stable_charges": [1, 0], "further_charges_may_be_stable": true, "transition_levels": [{"charges": "+1/0", "above_valence_band_eV": 0.97, "below_conduction_band_eV": 0.11, "kind": "probably a shallow donor"}], "formation_energy_with_fermi_level_at_valence_band_top_eV": {"+1": -0.27, "0": 0.71}, "formation_energy_with_fermi_level_in_mid_gap_eV": 0.28, "growth_for_these_energies": {"favours_the_defect": "most", "chemical_potentials_from_elements_at_0_K_eV": {"W": -1.77, "Ta": -3.02}, "in_equilibrium_with": ["solid Ni₃S₄ from the Materials Project", "solid WS₂ from the Materials Project"]}, "unpaired_electrons": {"+1": 0, "0": 1}}, "ground_state": {"method": "r²SCAN", "program": "our DFT code", "energy_above_hull_meV_per_atom": 0, "magnetic_order": "none"}, "notes_on_the_results": {"notes": ["Aligned by the mean electrostatic potential, HSE06's valence-band top lies 0.41 eV below r²SCAN's, and its conduction-band bottom 0.04 eV below r²SCAN's, whose gap is 0.72 eV with the supercell's settings. These values leave out spin–orbit coupling, which hardly changes the ground state's gap. Unless it is said below, a deep level stays put while those edges move, so its depth changes by that edge's shift.", "At a charge of 0 the electron has a wide orbital made of the band's own states, so that electron's energy is counted from the conduction-band bottom, and moves with it from r²SCAN to HSE06.", "At a charge of +1, it has 6 S at 2.36 to 2.44 Å and 2 Ni at 2.79 Å, where Ta had 6 S at 2.41 to 2.49 Å and 2 Ni at 2.81 Å. At a charge of 0, with one unpaired electron and 40% of the atoms' spin on one W, it has 6 S at 2.37 to 2.43 Å and 2 Ni at 2.83 Å, where Ta had 6 S at 2.41 to 2.49 Å and 2 Ni at 2.81 Å.", "Where W has a partly filled d or f shell, its levels are less sure, since r²SCAN misplaces such a shell. This method has missed carriers that trap themselves on low-spin Co in its oxides, so it may miss one on Ni here, and a level near a band edge may in truth be deeper. At a charge of −1 the extra electrons spread widely from each of the search's usual starting structures that settled in PBEsol, whose conduction band lies too low. So four distorted starting structures were relaxed again at a k-point where that band lies 0.37 eV higher. None gave a settled structure with those electrons localised in the gap. A DX centre isn't ruled out.", "With the Fermi level at the valence-band top, the formation energy is 1.99 eV at a charge of −1. By these runs that charge is never stable, and in a larger cell the defect may not keep it.", "With the Fermi level less than 0.27 eV above the valence-band top its energy is below zero, so it would form until it had pushed the Fermi level back.", "The level (+1/0) is probably shallow, since nearly all of its depth is the correction for the cell's size. Only the nearest neighbours are listed, so longer bonds may be left out.", "The remaining notes are on the crystal's structure and ground state.", "At its size, the gap in r²SCAN is typically 20 to 40% too narrow, by our tests, and can be under half the real one."], "on_the_method": {"known_error": "Twenty donors' levels were 0.15 eV from measured ones on average, but the seven deeper than 0.1 eV were 0.4 off and the worst 1.4; formation energies were 0.5 eV off for Schottky and Frenkel pairs, nearly all in halides, and a like calculation of neutral oxygen vacancies was 0.8 eV off."}}, "run_times": {"this_property": ["Our DFT code, HSE06 single point with band energies (26 atoms, 32 k-points, bands at 6 k-points): 5.5 min on 32 vCPUs (AMD EPYC).", "Our DFT code, HSE06 single point (26 atoms, 32 k-points): 3.2 min on 32 vCPUs (AMD EPYC).", "Our DFT code, r²SCAN single point with band energies (26 atoms, 40 k-points, bands at 4 k-points): 34 s on 4 vCPUs (AMD EPYC).", "Our DFT code, r²SCAN DFPT Γ-point phonons, permittivity and Born charges with their ground state (26 atoms, 60 k-points, 144-point k-mesh for the density and further k-points of its own for the field's response): 17 s on one H100 GPU.", "pydefect, finite-size charge corrections, 11 runs: 2 to 3 s each on 4 vCPUs (AMD EPYC), summing to 30 s.", "Its runs, timed or not, include those on the perfect crystal, and any on an element, but not those behind its hull of competing phases."]}}